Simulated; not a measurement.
{"formula": "YTe3", "space_group": "Cmcm", "property": "relaxed structure and ground state", "method": {"name": "MS2", "program": "VASP 6.6.1", "in_general": "The crystal is relaxed with density functional theory in VASP, a plane-wave PAW code, using MS2, a meta-GGA functional, with spin. DFT starts from a learned potential's guess (PET-MAD or PET-OMat) where that lies near the starting structure, and from the starting structure too where the guess goes far. A few collinear magnetic orders are tried wherever a moment survives, and the relaxation keeps the starting symmetry unless such an order lowers it. All this is at 0 K, for perfectly ordered crystals, without zero-point energy, spin–orbit coupling, a Hubbard U or long-range dispersion forces. VASP gives the energies, forces and stresses, and our own optimiser moves the atoms and the cell, with the stress corrected for the finite cutoff. In our tests, runs on one structure settled in states up to 0.17 eV per atom apart, and volumes were up to 8% too small."}, "structure": {"cell": {"a": 4.291, "b": 25.912, "c": 4.294}, "sites": [["Y", "4c", 0, 0.1704, 0.25], ["Te", "4c", 0, 0.2931, 0.25], ["Te", "4c", 0, 0.5739, 0.25], ["Te", "4c", 0, 0.926, 0.25]], "relaxed_in": "MS2", "starting_structure": "a calculated one from the Materials Project", "before_relaxation": {"space_group": "Cmcm", "cell": {"a": 4.337, "b": 26.363, "c": 4.338}, "sites": [["Y", "4c", 0, 0.1716, 0.25], ["Te", "4c", 0, 0.2932, 0.25], ["Te", "4c", 0, 0.5756, 0.25], ["Te", "4c", 0, 0.9244, 0.25]]}}, "values": {"volume_Å3_per_atom": 29.84, "density_g_per_cm3": 6.56, "formation_energy_eV_per_atom": -1.026, "band_gap_eV": 0.0, "magnetic_order": "none"}, "notes_on_the_results": {"notes": ["Relaxed YTe₃: space group Cmcm, 8 atoms in the primitive cell, 29.84 Å³ per atom, 6.56 g/cm³", "Neighbours: Y has 9 Te (5 at 3.18 and 4 at 3.29 Å). Te1 has 5 Y at 3.18 Å. Te2 has 4 Te at 3.04 Å and 2 Y at 3.29 Å. Te3 has 4 Te at 3.04 Å and 2 Y at 3.29 Å.", "The strongest bonds, judged by their lengths, form layers, and the shortest contact between those is Te–Te at 4.39 Å.", "Formation energy: −1.026 eV per atom, from hcp Y (space group P6_3/mmc, ferromagnetic in MS2, unlike the real metal) and trigonal Te (space group P3_121).", "Magnetism: no moments. No lower state came from starting with parallel spins.", "Band gap (MS2): none, so it is a metal. The density of states at the Fermi level, averaged over about 0.1 eV, is 0.21 per eV per atom."]}, "run_times": {"this_calculation": ["VASP, MS2 single point, 3 runs (8 atoms, light settings): from 83 s (96 k-points) to 19 min (36 k-points, spin-polarised) on 4 vCPUs (AMD EPYC), summing to 24 min.", "The learned potential PET-OMat, finite-difference Hessian to precondition DFT's relaxation, 2 runs (8 atoms): 9 to 10 s each on 4 vCPUs.", "VASP, MS2 relaxation, 2 runs (8 atoms, 5 steps): 7.8 min (96 k-points) and 10 min (196 k-points) on 16 vCPUs (AMD EPYC).", "VASP, MS2 single point with band energies (8 atoms, 196 k-points, bands at 116 k-points): 4.1 min on 16 vCPUs (AMD EPYC).", "Together these used 7.6 vCPU-hours."]}}